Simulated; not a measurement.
{"formula": "WO3", "space_group": "P2_1/c", "property": "each d shell's own U and V, and the gap and moments with them", "method": {"name": "linear response for U and V, starting from the crystal as relaxed in r²SCAN", "program": "dft", "settings": {"element": "W"}, "run_in": "PBEsol+U+V", "as_run": ["The DFT code calculated U and V by linear response in PBEsol, without spin and with no atom moved, and repeated that until they were self-consistent."], "by_quantity": ["band gap: PBEsol with its own U and V"], "in_general": "U, the repulsion within a d shell, and V, that with the ligands' p shells, come from their occupations' response to shifted levels, self-consistently in PBEsol, on the ground state's structure and magnetic order. A U belongs to its functional and orbitals, here the 2+ ions'. Gaps missed measured ones by 0.7 eV on average. A 3d oxide's valence top can be falsely O p, as in LiCoO₂. The DFT code calculates the states, their responses and each U and V. Our own scripts take means, gaps and orbitals' shares from its outputs, and the middle of any V that it gives only as a range.", "caveats": ["U and V are calculated, but the orbitals on which they act were chosen here partly for giving gaps nearer to some measured ones, perhaps including this crystal's."]}, "notes": ["The DFT code calculated U and V by linear response in PBEsol, without spin and with no atom moved, and repeated that until they were self-consistent."], "structure": {"cell": {"a": 7.341, "b": 7.554, "c": 10.603, "beta": 133.12}, "sites": [["W", "4e", 0.0331, 0.0301, 0.2807], ["W", "4e", 0.4688, 0.5255, 0.7168], ["O", "4e", 0.0229, 0.2406, 0.7353], ["O", "4e", 0.2134, 0.0106, 0.9951], ["O", "4e", 0.2238, 0.0355, 0.5055], ["O", "4e", 0.2787, 0.5339, 0.2787], ["O", "4e", 0.2801, 0.5336, 0.7807], ["O", "4e", 0.5026, 0.7405, 0.2206]], "relaxed_in": "r²SCAN", "starting_structure": "a measured one from the Crystallography Open Database"}, "values": {"mean_U_by_linear_response_in_eV": 4.36, "mean_V_to_the_ligands_by_linear_response_in_eV": 1.3, "band_gap_by_PBEsol+U+V_in_eV": 2.28, "largest_moment_of_an_atom_by_PBEsol+U+V_in_μB": 0, "d_share_of_the_valence-band_top_by_PBEsol+U+V_in_%": 1}, "notes_on_the_results": {"notes": ["U: W1 4.37 and W2 4.36 eV. V: W–O 1.29 eV at 1.76 Å and 1.25 eV at 2.17 Å, with 1.29 to 1.34 eV at lengths between.", "Raising the d levels of one W atom drives electrons out of its shell at 0.405 per eV with the potential held, and at 0.163 once the other electrons have responded. U is roughly the difference of those two rates' reciprocals.", "Occupations of the natural d orbitals, out of 1: W1, 3.52 electrons, 0.37 × 2, 0.34 × 3 of each spin; W2, 3.52 electrons, 0.38 × 2, 0.34 × 3 of each spin.", "Band gap: U and V give 2.28 eV, the same U alone gives 1.96 eV, and plain PBEsol gives 1.66 eV.", "Within 0.3 eV of the k-mesh's band edges, the valence band is 99% O p, and the conduction band 86% W d and 12% O p. Here d is counted on the 2+ ions' orbitals."]}, "run_times": {"this_calculation": ["PBEsol+U+V self-consistent Hubbard parameters by DFPT with ground states and bands (32 atoms, 2×2×2 k-mesh, 2-point q-mesh): 7.2 min on 32 vCPUs (AMD EPYC)."]}}